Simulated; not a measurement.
{"material": "amorphous Si₈₁Al₁₉ oxide", "nominal_atomic_percent": {"Al": 6.54, "O": 65.58, "Si": 27.88}, "how_its_cells_were_made": "The learned potential PET-MAD-S 1.6 cooled 6 melts of about 99 atoms (starting temperature 3800 to 4400 K) at 83 to 97 K/ps, with its pressure corrected to DFT's, to 45% of their starting temperature, and then to 300 K in a few ps. VASP, in r²SCAN+rVV10 without spin, then relaxed each glass's atoms and volume at 0 K. Springs kept the hot anions from pairing. So fast a quench leaves more disorder than a real glass has, and the composition may really crystallise or unmix.", "cell": "Number 6 of 6. One cell's values scatter about the glass's.", "atoms_in_the_cell": {"Al": 6, "O": 63, "Si": 27}, "structure": {"method": "A learned potential's quench, last relaxed in r²SCAN+rVV10 by our DFT code.", "cubic_cell_side_angstrom": 11.197, "positions_angstrom": {"Al": [[3.33, 6.43, 0.96], [0.87, 9.66, 10.95], [1.3, 7.32, 3.65], [11.05, 4.59, 2.67], [2.0, 0.97, 10.96], [3.82, 9.29, 10.42]], "O": [[3.18, 7.57, 10.69], [9.11, 0.35, 10.31], [4.54, 9.46, 1.97], [4.76, 9.39, 6.47], [5.48, 9.37, 10.77], [4.14, 4.85, 6.51], [10.81, 4.48, 4.35], [7.44, 2.43, 0.77], [8.1, 4.52, 11.05], [4.79, 8.11, 4.18], [1.23, 1.28, 6.81], [10.83, 5.25, 6.81], [9.52, 10.43, 1.44], [1.76, 6.89, 8.41], [5.99, 10.53, 4.48], [0.36, 0.16, 0.15], [5.37, 2.28, 2.57], [9.46, 6.74, 0.57], [1.1, 3.66, 2.04], [8.53, 10.13, 3.96], [8.72, 6.94, 6.98], [7.03, 8.4, 5.56], [10.09, 2.05, 5.6], [3.61, 4.14, 2.44], [7.47, 0.84, 2.8], [3.4, 0.02, 7.9], [6.11, 4.2, 8.26], [9.77, 2.8, 10.2], [7.71, 1.15, 5.34], [5.81, 4.52, 3.86], [10.42, 6.77, 8.89], [0.16, 6.44, 2.47], [2.64, 4.99, 0.34], [2.56, 10.38, 10.93], [7.73, 5.95, 4.85], [9.47, 8.19, 2.63], [0.35, 8.48, 0.88], [7.67, 5.59, 2.33], [10.12, 1.09, 8.02], [3.42, 2.52, 7.34], [10.89, 10.68, 5.95], [2.14, 9.53, 6.38], [2.71, 7.47, 2.52], [7.17, 9.32, 1.75], [0.02, 8.26, 6.9], [1.45, 6.25, 4.98], [0.6, 9.07, 9.36], [7.81, 2.2, 8.71], [2.74, 2.2, 0.7], [4.32, 6.12, 8.78], [6.12, 6.46, 6.93], [3.93, 2.91, 4.76], [3.57, 8.77, 8.65], [1.72, 3.89, 5.92], [5.82, 0.33, 0.9], [1.88, 1.53, 9.35], [9.71, 4.29, 1.54], [4.89, 6.86, 1.65], [8.25, 3.46, 3.95], [0.72, 8.81, 4.32], [7.88, 3.47, 6.43], [9.8, 1.86, 1.27], [8.75, 4.75, 8.42]], "Si": [[0.59, 4.99, 5.51], [9.68, 5.88, 7.75], [8.6, 5.45, 1.02], [10.86, 0.98, 6.58], [5.64, 9.11, 5.16], [5.83, 9.92, 1.05], [0.6, 9.33, 5.83], [7.38, 4.84, 3.74], [3.27, 3.55, 6.1], [3.17, 7.16, 9.07], [7.41, 0.07, 4.2], [8.55, 2.55, 5.3], [7.63, 3.66, 8.02], [3.44, 9.76, 7.26], [2.44, 1.36, 7.88], [6.52, 1.54, 1.72], [8.95, 3.09, 0.44], [0.36, 7.8, 8.41], [5.19, 5.36, 7.61], [9.22, 1.6, 9.26], [7.41, 6.92, 6.07], [9.96, 0.46, 0.52], [2.51, 3.68, 1.31], [4.32, 7.99, 2.65], [10.48, 7.52, 1.56], [8.64, 9.55, 2.45], [4.68, 3.45, 3.42]]}}, "density": {"method": "The volume that VASP's r²SCAN+rVV10 gave after the learned potential's quench.", "known_error": "It was 4% from the measured density (root mean square) in 45 oxide glasses and dense films.", "g_per_cm3": 2.28}, "thermal_conductivity": {"method": "Calculated by the harmonic theory of Allen and Feldman, in r²SCAN+rVV10 without spin, by our plane-wave PAW DFT code. That relaxed the cell's atoms again at its volume, to 0.003 eV/Å, and found its force constants by perturbation theory, at 500 eV and Γ. They were interpolated to 4×4×4 wavevectors, with the long-ranged forces of the Born charges. A mode's diffusivity sums its couplings to the others by the heat flux, and we gave that sum's delta function a Gaussian's standard deviation of 1.6 meV, which is four spacings of the lower half of the modes. The modes have Bose–Einstein statistics, and the structure is frozen at every temperature. Anharmonicity, the long free paths of sound waves, any electrons' heat and a film's interfaces are left out.", "known_error": "It usually reads low, and it failed its check on films. For about 55 bulk oxide glasses at room temperature, it gave a median 0.8 of the measured value, and 0.65 to 1.1 for eight in ten. About a quarter of those were measured as diffusivities, which we multiplied by our own heat capacities. For 19 oxide and nitride films the median was 0.8 too, but that range was 0.5 to 1.6, and it predicted the changes between one laboratory's films no better than assuming none. In–Zn and In–Ga–Zn oxides read 0.45 to 0.75, and no oxide of Hf or Zr could be checked. Other temperatures are nearly unchecked, and the cold values can be much lower still, as Si₃N₄'s was at 100 K.", "at_300_k_w_per_m_k": 0.898, "along_x_y_and_z_at_300_k_w_per_m_k": [0.979, 0.914, 0.801], "by_temperature_w_per_m_k": {"100 K": 0.428, "150 K": 0.608, "200 K": 0.736, "250 K": 0.828, "300 K": 0.898, "400 K": 0.994, "500 K": 1.05, "600 K": 1.09}}, "dielectric_response": {"method": "Perturbation theory in r²SCAN+rVV10 by our DFT code, on a shifted 2×2×2 mesh, with the ions' part from the harmonic modes at Γ. One soft mode can dominate that part in a cell.", "known_error": "These weren't themselves checked against measurements. In 356 oxide cells both constants were a median 2% above those of a method in VASP, whose static constant erred by about 25% against measured oxides. That one was 1.6 to 1.8 times too high for five of nine films with much La or Zr, and only 0.4 to 0.6 of the four highest measured constants, those of Nb₂O₅, SrTa₂O₆, LaLuO₃ and a bismuth borate.", "electronic_dielectric_constant": 2.19, "static_dielectric_constant": 4.18, "mean_born_charges_e": {"Al": 2.63, "O": -1.62, "Si": 3.19}}, "run_times": ["r²SCAN+rVV10 relaxation, perturbation theory with a field and Allen–Feldman sums in our DFT code (96 atoms): 368 s on 16 vCPUs (AMD EPYC)."]}